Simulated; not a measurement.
{"formula": "HfGe2O6", "space_group": "C2/c", "property": "point defect", "of": {"defect": "Yb on Hf's site"}, "method": {"name": "r²SCAN supercell at one k-point, searched from several starting structures in PBEsol, corrected for its size, and set against HSE06's band edges", "program": "VASP 6.6.1, with our DFT code for the band edges and the permittivity, and pydefect 0.10.1 for the correction", "known_error": "Levels of a 4f shell weren't checked against measurement, but in r²SCAN Eu's lay 1.1 and 2.9 eV nearer the valence band, in two crystals, than an empirical model of spectra puts them; formation energies were 0.5 eV off for Schottky and Frenkel pairs, nearly all in halides, and a like calculation of neutral oxygen vacancies was 0.8 eV off."}, "notes": ["Charges from +2 to −2 were calculated, in a supercell of 72 atoms whose images lie 10.2 Å apart. There, at one mean-value k-point, away from Γ, VASP relaxed 16 defect structures with PBEsol, and then, with r²SCAN, the best at each charge that the defect held. A relaxation stops, often at its first step in the second functional, once it is predicted to gain under 4 meV more in the first or 8 meV in the second, and that gain is counted. One that runs out of steps may have up to 50 meV left. The size correction (after Kumagai and Oba) uses a static permittivity of 7.5 to 9.1 by axis.", "Each charge's spin was chosen at a k-point that splits degenerate levels, and in PBEsol unless another came close there, so a higher one may be the true one. Only the nearest neighbours are listed, so longer bonds may be left out.", "The remaining notes are on the crystal's structure and ground state.", "The gap in r²SCAN is typically 20 to 30% too narrow, by our tests."], "caution": "Some of these results are doubtful; see the notes after them.", "structure": {"cell": {"a": 10.187, "b": 9.296, "c": 5.649, "beta": 109.46}, "sites": [["Hf", "4e", 0, 0.107, 0.25], ["Ge", "8f", 0.2012, 0.417, 0.2505], ["O", "8f", 0.1147, 0.0627, 0.6298], ["O", "8f", 0.134, 0.4913, 0.953], ["O", "8f", 0.1456, 0.2405, 0.2303]], "relaxed_in": "r²SCAN", "starting_structure": "a calculated one from the Alexandria database"}, "values": {"stable_charges": null, "transition_levels": null}, "ground_state": {"method": "r²SCAN", "program": "our DFT code", "energy_above_hull_meV_per_atom": 63, "magnetic_order": "none"}, "notes_on_the_results": {"notes": ["The band edges are HSE06's, by our DFT code, 6.0 eV apart. Aligned by the mean electrostatic potential, HSE06's valence-band top lies 0.82 eV below r²SCAN's, and its conduction-band bottom 0.38 eV above r²SCAN's, whose gap is 4.76 eV with the supercell's settings. These values leave out spin–orbit coupling, which hardly changes the ground state's gap. Unless it is said below, a deep level stays put while those edges move, so its depth changes by that edge's shift.", "The defect's levels aren't settled, since at a charge of 0 and −2 a run didn't finish or didn't settle, and at a charge of +2 the whole cell rearranged. Started from the same rearrangement, the perfect supercell gains nothing that matters in PBEsol, so the rearrangement is the defect's own, and reaches too far for this cell.", "The study goes on without counting those runs of the defect, so none of the numbers below is settled. That leaves no calculated state at a charge of +2 and −2, though one there may be stable. It may lie far lower, so any formation energy below may be far too high, and any charge beyond those that were calculated is a guess. As the Fermi level rises through the gap, the defect's charge goes from +1 to 0, then −1. (+1/0) lies 0.63 eV above the valence-band top and 5.33 eV below the conduction-band bottom. (0/−1) lies 1.46 eV above the valence-band top and 4.50 eV below the conduction-band bottom.", "At a charge of −1, with one unpaired electron and 96% of the atoms' spin on one Yb, it has 6 O at 2.10 to 2.29 Å, where Hf had 6 O at 1.97 to 2.20 Å. At a charge of 0, with two unpaired electrons and 55% of the atoms' spin on one Yb, it has 6 O at 2.08 to 2.25 Å, where Hf had 6 O at 1.97 to 2.20 Å. At a charge of +1, with three unpaired electrons and 64% of the atoms' spin on one Yb and two O, it has 6 O at 2.12 to 2.22 Å, where Hf had 6 O at 1.97 to 2.20 Å.", "Formation energy, not settled: 0.91 eV with the Fermi level in mid-gap (1.80 eV at the valence-band top and −2.07 eV at the conduction-band bottom), under the conditions of growth that favour the defect most, with chemical potentials, counted from the elements at 0 K, of −7.60 eV for Yb and −9.31 eV for Hf, in equilibrium with O₂ gas at 1000 K and 1 bar, solid HfGeO₄ from the Materials Project and solid Yb₂Ge₂O₇ from the Materials Project. Where the energy is below zero, the defect would form until it had moved the Fermi level. These energies put the crystal 63 meV per atom above its competing phases of other formulas, so it is taken as level with them, which narrows the chemical potentials' range or fixes them.", "At a charge of 0 the defect can capture an electron from the conduction-band bottom, which frees 4.50 eV. Its luminescence isn't settled, since its levels aren't, so these numbers are only for information. The atoms then move, by 1.7 amu^½ Å in mass-weighted distance, and give 0.59 eV to phonons, so the emission peaks at 3.91 eV. Of that relaxation, 0.35 eV is the correction for the cell's size, mostly for the ions' polarisation beyond it. The motion and its forces are only those within the cell. By the forces that set off that motion, the phonons' mean energy is 72 meV, and so the Huang–Rhys factor is 8.1. That makes the band 0.49 eV wide at half its height in the cold, and 0.52 eV at 300 K. The two states' parabolas cross 6.5 eV up, which is the classical barrier to capture without light. Any error in HSE06's gap passes into these energies.", "At a charge of +2, 0 and −2 at least one starting structure didn't settle, or rearranged the whole cell, and is left out. Where Yb has a partly filled d or f shell, its levels are less sure, since r²SCAN misplaces such a shell. Spin–orbit coupling is left out, though it is strong in the f shell of Yb.", "These further numbers aren't settled. A state at a charge of +2 isn't counted, since the whole cell rearranged. If it is counted, then by r²SCAN's own states, at +2, +1, 0 and −1, (+2/+1) lies 0.12 eV above the valence-band top."]}, "run_times": {"this_property": ["Our DFT code, r²SCAN single point (18 atoms, 36 k-points): 16 s on 4 vCPUs (Intel Xeon Platinum 8259CL).", "Our DFT code, HSE06 single point (18 atoms, 24 k-points): 44 s on 16 vCPUs (AMD EPYC).", "Our DFT code, r²SCAN single point with band energies (18 atoms, 75 k-points, bands at 4 k-points): 16 s on 4 vCPUs (AMD EPYC).", "Our DFT code, r²SCAN DFPT Γ-point phonons, permittivity and Born charges with their ground state (18 atoms, 36 k-points, further k-points of its own for the field's response): 46 s on 16 vCPUs (AMD EPYC).", "pydefect, finite-size charge corrections, 12 runs: 2 to 3 s each on 4 vCPUs (AMD EPYC), summing to 28 s.", "Its runs, timed or not, include those on the perfect crystal, and any on an element, but not those behind its hull of competing phases."]}}